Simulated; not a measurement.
{"formula": "C12H14Cl2N2O8", "space_group": "P-1", "property": "Bader charges", "method": {"name": "r²SCAN+rVV10, with Bader's analysis of the density", "program": "our DFT code", "known_error": "In our tests on over 100 crystals, our DFT code's and VASP's mean charges of an element differed by 0.01 e in the median, and by about 0.3 e at most, in perchlorates, where our DFT code's match a calculation with all the electrons."}, "notes": ["Sites are numbered by element in the order of the structure's list, and are given only where an element's atoms differ by 0.05 e or more.", "A Bader charge is not an oxidation state: in a salt it's usually smaller, and in an alloy it also counts how the atoms share the space.", "Our own script averages the atoms' charges, and gives any maximum of the density on a bond between two like atoms of a non-metal or metalloid to those atoms.", "The remaining notes are on the crystal's structure and ground state.", "In a crystal of molecules, the gap in r²SCAN+rVV10 was typically 35 to 45% narrower than by G₀W₀ in our tests."], "structure": {"cell": {"a": 6.059, "b": 6.519, "c": 9.696, "alpha": 98.15, "beta": 95.5, "gamma": 99.54}, "sites": [["C", "2i", 0.0437, 0.1175, 0.0255], ["C", "2i", 0.0532, 0.7483, 0.55], ["C", "2i", 0.1387, 0.1781, 0.4122], ["C", "2i", 0.1651, 0.1366, 0.2724], ["C", "2i", 0.1773, 0.7573, 0.7929], ["C", "2i", 0.2117, 0.7153, 0.6539], ["H", "2i", 0.0469, 0.7876, 0.0352], ["H", "2i", 0.0788, 0.7173, 0.4406], ["H", "2i", 0.2231, 0.1585, 0.018], ["H", "2i", 0.2673, 0.1525, 0.4901], ["H", "2i", 0.2927, 0.7338, 0.8791], ["H", "2i", 0.3068, 0.0753, 0.2341], ["H", "2i", 0.3608, 0.6543, 0.6284], ["O", "2i", 0.2392, 0.2683, 0.7588], ["O", "2i", 0.4194, 0.4914, 0.1589], ["O", "2i", 0.4268, 0.7768, 0.3412], ["O", "2i", 0.4639, 0.8404, 0.1093], ["N", "2i", 0.0087, 0.1691, 0.1734], ["Cl", "2i", 0.4819, 0.2912, 0.7872]], "relaxed_in": "r²SCAN+rVV10", "starting_structure": "a measured one from the Crystallography Open Database"}, "values": {"mean_charges_e": {"C": 0.22, "H": 0.14, "O": -1.06, "N": -1.34, "Cl": 3.3}, "charges_of_unlike_sites_e": {"C1": 0.32, "C2": -0.01, "C3": 0.03, "C4": 0.46, "C5": 0.48, "C6": 0.04, "H1": 0.1, "H2": 0.13, "H3": 0.13, "H4": 0.14, "H5": 0.18, "H6": 0.16, "H7": 0.1}, "mean_basin_volumes_Å3": {"C": 9.9, "H": 5.4, "O": 16.8, "N": 10.6, "Cl": 5.5}}, "ground_state": {"method": "r²SCAN+rVV10", "program": "our DFT code", "energy_above_hull_meV_per_atom": 636, "magnetic_order": "none"}, "notes_on_the_results": {"notes": ["The basins leave out 3% of the cell, where the density is under 0.001 electrons per bohr³."]}, "run_times": {"this_property": ["Our DFT code, r²SCAN+rVV10 single point with Bader charges (38 atoms, 120 k-points): 15 s on 16 vCPUs (AMD EPYC)."]}}